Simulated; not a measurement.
{"formula": "CaPtGeO6", "space_group": "P-31c", "property": "magnetic ground state among collinear orders", "method": {"name": "r²SCAN", "program": "dft", "known_error": "On insulators without a U in our tests, it told rightly whether a magnet has a net moment or is an antiferromagnet in 124 of 135, missed measured ordered moments by 0.4 μB on average, and gave an order to 9 of 22 that really have none. Its competing phases and elements may have used any of our builds. Put on one zero, their energies agreed within 0.13 meV per atom in nine of ten, but about one magnetic run in fifty ended in another state."}, "notes": ["The moments are spins alone, and a site's is that within a sphere whose radius is about 0.4 of its atom's shortest bond.", "The values with spin–orbit coupling rest on a further run, with no atom moved and the spins started along c. All the others leave it out.", "With spin–orbit coupling a gap in r²SCAN is usually too narrow, so it needn't be nearer the real one than the gap without.", "The magnetic orders were compared without spin–orbit coupling, which is strong on Pt, and can change which is lowest."], "caution": "Some of these results are doubtful; see the notes after them.", "values": {"magnetic_order": "antiferromagnetic", "kind_of_order_is_decided_in_this_method": true, "net_moment_μB_per_formula_unit": 0.0, "site_moments_μB": {"Pt": [0.48, -0.48], "O": [0.2, -0.2]}, "with_spin_orbit": {"sizes_of_spin_moments_μB": {"Pt": 0.44, "O": 0.18}}, "without_it_on_the_same_k_points": {"sizes_of_spin_moments_μB": {"Pt": 0.48, "O": 0.2}}, "list_of_orders": [{"order": "the ground state's order (spins opposed in none of the Pt–Pt pairs at 5.07 Å and all at 5.82 Å)", "energy_meV_per_magnetic_atom": -1.8}, {"order": "spins opposed in none of the Pt–Pt pairs at 5.07 Å and half at 5.82 Å", "energy_meV_per_magnetic_atom": -0.8}, {"order": "parallel spins", "energy_meV_per_magnetic_atom": 0}, {"order": "spins opposed in 2/3 of the Pt–Pt pairs at 5.07 Å and 2/3 at 5.82 Å", "energy_meV_per_magnetic_atom": 118}]}, "structure": {"cell": {"a": 5.067, "c": 10.054}, "sites": [["Ca", "2b", 0, 0, 0], ["Pt", "2c", "1/3", "2/3", 0.25], ["Ge", "2d", "2/3", "1/3", 0.25], ["O", "12i", 0.0089, 0.3682, 0.6469]], "relaxed_in": "r²SCAN", "starting_structure": "a calculated one from the Alexandria database"}, "ground_state": {"method": "r²SCAN", "program": "dft", "energy_above_hull_meV_per_atom": 99}, "notes_on_the_results": {"notes": ["By their coarse meshes of k-points, the list's energies can be several meV off.", "Spins are parallel out to 5.07 Å, and opposed in all of the Pt–Pt pairs at 5.82 Å and in all at 7.71 Å. The spins form alternating (001) layers, 5.0 Å apart.", "This is the lowest state found from seven collinear starts. The list's distances and energies, per Pt, are from rougher runs with fewer k-points, on the structure relaxed from parallel spins. With the full k-points, and relaxed only where that promised a gain, this state lies 1.9 meV per Pt below parallel spins. Relaxing this order promised next to no gain, so its structure is the one to which the parallel start relaxed. The list leaves out further states, from +119 up.", "Without a U, the gap in r²SCAN of a compound with moments on an open d shell can be several times too narrow.", "By the formula's charges, its Pt has four 5d electrons, and in an octahedron spin–orbit coupling usually leaves such an ion with no moment (J = 0). So the real crystal may well have no moments on Pt, and no order of them. In our tests K₂OsBr₆ and Ba₂YIrO₆ kept their moments even with the coupling, though both are really non-magnetic (Warzanowski et al., doi:10.1103/PhysRevB.108.125120, 2023; and Hammerath et al., arXiv:1707.06027, 2017)."]}}